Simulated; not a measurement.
{"formula": "Cu3Au2Zn6", "space_group": "Imm2", "property": "relaxed structure and formation energy", "method": {"name": "r²SCAN", "program": "dft", "known_error": "On alloys and other crystals with few anions or none in our tests, it missed measured formation enthalpies by 0.05 eV per atom and volumes by 1.5% on average. Its competing phases and elements may have used any of our builds. Put on one zero, their energies agreed within 0.13 meV per atom in nine of ten, but about one magnetic run in fifty ended in another state."}, "notes": ["A learned potential took the relaxation's first steps, and DFT finished it. No distortion of lower symmetry was looked for, except any that an order of spins or orbitals brings, so the crystal may be unstable against one.", "The values with spin–orbit coupling rest on a further run, with no atom moved. All the others leave it out.", "The hull is built from a list of measured and predicted phases of these elements, in the same method. Most of those were relaxed by a learned potential and then loosely by DFT, which in a few left the potential's cell as it was.", "In our tests the cohesive energies of 22 transition metals missed by 0.4 eV per atom on average, and a compound carries its elements' errors in proportion.", "The states at the Fermi level are averaged over about 0.1 eV.", "A label such as Cu1 counts that element's sites, in the structure's order.", "The formation energy is relative to fcc Cu, fcc Au and hcp Zn.", "Our list of phases has no other structure of this formula, so none was compared."], "values": {"formation_energy_eV_per_atom": -0.095, "energy_above_hull_meV_per_atom": 65, "cohesive_energy_eV_per_atom": 2.58, "band_gap_eV": 0.0, "states_at_fermi_level_per_eV_per_atom": 0.23, "unenhanced_sommerfeld_coefficient_mJ_per_K2_per_mol_of_atoms": 0.54, "density_g_per_cm3": 10.33, "volume_Å3_per_atom": 14.28, "magnetic_order": "none", "formation_energy_with_spin_orbit_eV_per_atom": -0.102, "band_gap_with_spin_orbit_eV": 0.0, "states_at_fermi_level_with_spin_orbit_per_eV_per_atom": 0.23, "dimensions_of_bonding": 3, "is_polar": true, "nearest_neighbours_Å": {"Cu–Zn": 2.48, "Zn–Zn": 2.53, "Au–Zn": 2.6}, "neighbours": {"Cu1": "3 Zn (2 at 2.49 and 1 at 2.61 Å), 2 Cu at 2.59 Å and 4 Au at 2.71 Å", "Cu2": "8 Zn at 2.48 to 2.94 Å, 2 Cu at 2.49 and 2.59 Å and 1 Au at 2.63 Å", "Au": "9 Zn at 2.60 to 3.17 Å, 3 Cu (1 at 2.63 and 2 at 2.71 Å) and 1 Au at 2.81 Å", "Zn1": "3 Cu (1 at 2.61 and 2 at 2.67 Å), 6 Zn (2 at 2.64 and 4 at 2.86 Å) and 4 Au at 2.93 Å", "Zn2": "6 Cu (2 at 2.49 and 4 at 2.56 Å), 4 Zn (2 at 2.65 and 2 at 2.76 Å) and 2 Au at 2.85 Å [anticuboctahedron]", "Zn3": "5 Zn at 2.53 to 2.65 Å, 3 Au (1 at 2.62 and 2 at 2.73 Å) and 3 Cu (2 at 2.69 and 1 at 2.94 Å)", "Zn4": "2 Cu at 2.48 Å, 6 Zn at 2.53 to 2.86 Å and 3 Au (1 at 2.60 and 2 at 3.17 Å)"}, "lowest_mixture_of_other_formulas": [{"formula": "CuAuZn2", "space_group": "I-4m2", "share_of_atoms": 0.595, "formation_energy_eV_per_atom": -0.172, "structure_is_from": "Alexandria"}, {"formula": "Cu5Zn8", "space_group": "I-43m", "share_of_atoms": 0.322, "formation_energy_eV_per_atom": -0.126, "structure_is_from": "the Materials Project"}, {"formula": "Au2Zn3", "space_group": "Cmcm", "share_of_atoms": 0.083, "formation_energy_eV_per_atom": -0.211, "structure_is_from": "Alexandria"}], "energy_above_that_mixture_meV_per_atom": 65}, "structure": {"cell": {"a": 4.117, "b": 10.533, "c": 7.242}, "sites": [["Cu", "2a", 0, 0, 0], ["Cu", "4d", 0, 0.1181, 0.314], ["Au", "4d", 0, 0.3668, 0.3522], ["Zn", "2a", 0, 0, 0.6394], ["Zn", "2b", 0, 0.5, 0.6943], ["Zn", "4d", 0, 0.2494, 0.6718], ["Zn", "4d", 0, 0.3393, 0.9956]], "relaxed_in": "r²SCAN", "before_relaxation": {"source": "a calculated one from the Alexandria database", "space_group": "C2", "cell": {"a": 11.38, "b": 7.374, "c": 4.178, "beta": 110.38}, "sites": [["Cu", "2a", 0, 0, 0], ["Cu", "4c", 0.118, 0.3143, 0.1155], ["Au", "4c", 0.1336, 0.8536, 0.6275], ["Zn", "2a", 0, 0.6407, 0], ["Zn", "2b", 0, 0.1943, 0.5], ["Zn", "4c", 0.1634, 0.4974, 0.6584], ["Zn", "4c", 0.2497, 0.6729, 0.2425]]}}, "notes_on_the_results": {"notes": ["The crystal's relaxation began in space group C2 with 11 atoms in the primitive cell, and ended within 0.03 Å of the higher symmetry of space group Imm2.", "The CuAuZn₂ in the mixture lies 15 meV per atom below a measured form, which is in space group Fm-3m (COD 1510118).", "No lower state came from starting with parallel spins."]}, "run_times": {"relaxation_and_ground_state": ["The learned potential PET-MAD, first guess at the structure, which DFT may not use (11 atoms): 26 s on 4 vCPUs (AMD EPYC).", "r²SCAN single point, 2 runs (11 atoms): 17 s (224 k-points, light settings) and 18 s (60 k-points, spin-polarised) on 4 vCPUs (AMD EPYC).", "r²SCAN single point, 2 runs (11 atoms, 224 k-points, spin-polarised, light settings): 14 s each on 16 vCPUs.", "r²SCAN relaxation, 2 runs (11 atoms): 26 s (540 k-points, 4 steps) and 29 s (288 k-points, 6 steps) on 16 vCPUs (AMD EPYC).", "r²SCAN single point with band energies (11 atoms, 288 k-points, bands at 407 k-points): 27 s on 16 vCPUs (AMD EPYC).", "r²SCAN single point with density of states (11 atoms, 135 k-points, 1,080-point k-mesh for the density of states): 19 s on 16 vCPUs (AMD EPYC).", "r²SCAN+SOC single point with density of states (11 atoms, 135 k-points, 1,080-point k-mesh for the density of states): 79 s on 16 vCPUs (AMD EPYC).", "Together these used 60 vCPU-minutes."]}}